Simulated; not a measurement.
{"formula": "Rb3GaSb2", "space_group": "Ibam", "property": "relaxed structure and formation energy", "method": {"name": "r²SCAN+rVV10", "program": "dft"}, "notes": ["The values with spin–orbit coupling rest on a further run, with no atom moved. All the others leave it out.", "The hull is built from a list of measured and predicted phases of these elements, in the same method. Most of those were relaxed by a learned potential and then loosely by DFT, which in a few left the potential's cell as it was.", "A label such as Rb1 counts that element's sites, in the structure's order.", "The formation energy is relative to bcc Rb, α-Ga and rhombohedral Sb.", "Our list of phases has no other structure of this formula, so none was compared.", "Without spin–orbit coupling, a narrow gap in r²SCAN+rVV10 of a compound of Sb, Te, Hg or Tl can be too wide as well as too narrow."], "values": {"formation_energy_eV_per_atom": -0.517, "energy_above_hull_meV_per_atom": 24, "cohesive_energy_eV_per_atom": 2.37, "band_gap_eV": 0.8, "gap_is_direct": false, "least_direct_gap_eV": 0.82, "density_g_per_cm3": 3.9, "volume_Å3_per_atom": 40.47, "magnetic_order": "none", "formation_energy_with_spin_orbit_eV_per_atom": -0.519, "band_gap_with_spin_orbit_eV": 0.74, "least_direct_gap_with_spin_orbit_eV": 0.76, "dimensions_of_bonding": 3, "is_polar": false, "nearest_neighbours_Å": {"Ga–Sb": 2.76, "Rb–Sb": 3.53}, "neighbours": {"Rb1": "4 Sb at 3.64 Å and 6 Rb (2 at 3.67 and 4 at 4.14 Å)", "Rb2": "5 Sb at 3.53 to 3.97 Å, 2 Ga at 3.64 Å and 4 Rb (2 at 4.14 and 2 at 4.43 Å)", "Ga": "4 Sb at 2.76 Å and 4 Rb at 3.64 Å", "Sb": "2 Ga at 2.76 Å (83° apart) and 7 Rb at 3.53 to 3.97 Å"}, "shortest_distances_of_other_pairs_Å": {"Ga–Ga": 3.67}, "lowest_mixture_of_other_formulas": [{"formula": "Rb6GaSb3", "space_group": "P2_1/m", "share_of_atoms": 0.476, "formation_energy_eV_per_atom": -0.565, "structure_is_by_analogy": true}, {"formula": "Rb2GaSb2", "space_group": "Pnma", "share_of_atoms": 0.357, "formation_energy_eV_per_atom": -0.536, "structure_is_from": "the Materials Project"}, {"formula": "Rb3Ga2Sb2", "space_group": "Immm", "share_of_atoms": 0.167, "formation_energy_eV_per_atom": -0.483, "structure_is_from": "Alexandria"}], "energy_above_that_mixture_meV_per_atom": 24}, "structure": {"cell": {"a": 8.773, "b": 15.099, "c": 7.332}, "sites": [["Rb", "4a", 0, 0, 0.25], ["Rb", "8j", 0.1998, 0.3271, 0], ["Ga", "4b", 0.5, 0, 0.25], ["Sb", "8j", 0.1768, 0.5896, 0]], "relaxed_in": "r²SCAN+rVV10", "before_relaxation": {"source": "a calculated one from the Open Quantum Materials Database", "space_group": "Ibam", "cell": {"a": 9.03, "b": 15.228, "c": 7.501}, "sites": [["Rb", "4a", 0, 0, 0.25], ["Rb", "8j", 0.1868, 0.324, 0], ["Ga", "4b", 0.5, 0, 0.25], ["Sb", "8j", 0.1779, 0.5865, 0]]}}, "notes_on_the_results": {"notes": ["DFT reaches this structure both by itself and after a learned potential has taken the relaxation's first steps. No distortion of lower symmetry was looked for, except any that an order of spins or orbitals brings, so the crystal may be unstable against one.", "The relaxed crystal is itself among the listed phases, one from OQMD.", "No moments survive from a start with parallel spins.", "The band gap is indirect, from a point near k = (0, 0.47, 0) to Γ. At their nearest, the two edges' k-points lie 0.20 Å⁻¹ apart. The least direct gap lies at Γ. Here k is in the reciprocal axes of the conventional cell."], "on_the_method": {"known_error": "On compounds with a large volume per atom in our tests, it missed measured formation enthalpies by 0.06 eV per atom and volumes by 1.7% on average. Its competing phases and elements may have used any of our builds. Put on one zero, their energies agreed within 0.13 meV per atom in nine of ten, but about one magnetic run in fifty ended in another state."}}, "run_times": {"relaxation_and_ground_state": ["The learned potential PET-MAD, first guess at the structure, which DFT may not use (12 atoms): 12 s on 4 vCPUs (AMD EPYC).", "r²SCAN+rVV10 single point, 3 runs (12 atoms): from 8 s (32 k-points) to 35 s (3×3×3 k-mesh, spin-polarised) on 4 vCPUs, summing to 61 s.", "r²SCAN+rVV10 relaxation, 3 runs (12 atoms): from 14 s (75 k-points, 2 steps) to 21 s (3×3×3 k-mesh, 5 steps) on 4 vCPUs, summing to 53 s.", "r²SCAN+rVV10 single point with band energies, 2 runs (12 atoms, 48 k-points): 35 s (bands at 23 k-points) and 48 s (bands at 66 k-points) on 4 vCPUs (Intel Xeon).", "r²SCAN+rVV10+SOC single point with band energies (12 atoms, 32 k-points, bands at 11 k-points): 17 s on 16 vCPUs (Intel Xeon).", "Together these used 18 vCPU-minutes."]}}